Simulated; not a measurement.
{"formula": "Cs2CeAc2S6", "space_group": "C2/m", "property": "Bader charges", "method": {"name": "r²SCAN+rVV10, with Bader's analysis of the density", "program": "our DFT code", "known_error": "In our tests on over 100 crystals, our DFT code's and VASP's mean charges of an element differed by 0.01 e in the median, and by about 0.3 e at most, in perchlorates, where our DFT code's match a calculation with all the electrons."}, "notes": ["A Bader charge is not an oxidation state: in a salt it's usually smaller, and in an alloy it also counts how the atoms share the space.", "Our own script averages the atoms' charges, and gives any maximum of the density on a bond between two like atoms of a non-metal or metalloid to those atoms.", "The values leave out spin–orbit coupling.", "The remaining notes are on the crystal's structure and ground state.", "r²SCAN leaves the 4f electron of trivalent Ce at the Fermi level, which can make an insulator a metal. A partly filled 4f shell has several states in r²SCAN, and a calculation can end in one that is up to 0.1 eV per atom above the lowest.", "The gap in r²SCAN+rVV10 is typically 20 to 30% too narrow, by our tests."], "caution": "The crystal's structure or ground state is in some doubt; see the notes after the results.", "structure": {"cell": {"a": 7.529, "b": 12.894, "c": 8.492, "beta": 107.24}, "sites": [["Cs", "4g", 0, 0.1705, 0], ["Ce", "2c", 0, 0, 0.5], ["Ac", "4h", 0, 0.3346, 0.5], ["S", "4i", 0.2433, 0, 0.3157], ["S", "8j", 0.2162, 0.1567, 0.6835]], "relaxed_in": "r²SCAN+rVV10", "starting_structure": "a calculated one from the Alexandria database"}, "values": {"mean_charges_e": {"Cs": 0.82, "Ce": 1.99, "Ac": 2.07, "S": -1.29}, "mean_basin_volumes_Å3": {"Cs": 39.4, "Ce": 18.8, "Ac": 25.4, "S": 36.5}}, "ground_state": {"method": "r²SCAN+rVV10", "program": "our DFT code", "energy_above_hull_meV_per_atom": 63, "magnetic_order": "none"}, "notes_on_the_results": {"notes": ["The basins leave out 7% of the cell, where the density is under 0.001 electrons per bohr³.", "The remaining notes are on the crystal's structure and ground state.", "Its Ce comes out tetravalent, with no moment, which is doubtful in a compound without N, O, F or Cl: in our tests Ce was trivalent in all 30 such compounds that had a gap and a measured structure, though most of their formulas ask for that. So the real crystal, if it exists, may have moments on Ce, and then a narrower gap or none, whatever the method's usual error."]}, "run_times": {"this_property": ["Our DFT code, r²SCAN+rVV10 single point with Bader charges (11 atoms, 100 k-points): 25 s on 16 vCPUs (Intel Xeon)."]}}